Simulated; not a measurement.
{"material": "amorphous Ca₀.₇Zr₀.₃O₁.₃ on 4H-SiC", "family": "amorphous insulators on GaN and silicon carbide", "design": {"channel": "4H-SiC", "host": "Ca", "guest": "Zr", "share": 0.3, "nitrogen": 0}, "what": "one cell of amorphous Ca₀.₇Zr₀.₃O₁.₃", "formula": "Ca33Zr14O61", "method": "Quenched from the melt with the learned potential PET-MAD, which also gave the vibrations, and relaxed with its cell in r²SCAN (our DFT code). The gap with vibrations is from one snapshot, so its difference from the gap at rest is noisy. A gap is at Γ. It passes over one filled level for every 20 anions, and up to as many empty ones that are spread over fewer than ten atoms. The optical permittivity is from r²SCAN in VASP.", "check_against_measurements": {"summary": "Barriers for holes were compared with 18 photoemission values from three groups, mostly of simple oxides on GaN. A change of insulator within one group's values was 0.63 eV off, against 1.03 eV for predicting no change, but among the metal oxides alone it was hardly better than predicting no change. Barriers for electrons failed the same check (1.6 eV off, no better than no change), and oxynitrides, the interface's own dipole and the other properties are unchecked.", "properties": {"barrier for holes": {"bar": "missed, with an error in a change of 0.63 eV, where 0.5 was allowed and predicting no change gives 1.03", "least_change_taken_as_resolved": "0.65 eV"}}, "failed": {"barrier for electrons": "an error in a change of 1.63 eV, against a bar of 0.50 and 1.60 for predicting no change"}}, "known_limit": "Against 12 measured cases on GaN and SiC, ten of this method's conduction edges were within about 0.8 eV, as often high as low. MgO's was about 3 eV too low, and that of an oxide of Al and Ti 1.5 eV too high. So a change in the barrier for electrons between insulators was no better than predicting none.", "caveats": ["By our own rule, a cell is partly crystallised if its cations' strongest Bragg peak is over half a perfect crystal's. Glassy ones have 0.15 to 0.4 of it, and some lie between.", "The hybrid's gaps of these glasses can miss those of real films by about 2 eV either way. Silica's is 9.9 eV against a measured 8.9 (Afanas'ev and Stesmans, 2000), and MgO's barriers on GaN are 2.3 eV for holes and 0.1 for electrons, against a measured 1.2 and 2.8 (Supardan and colleagues, 2019)."], "quench_ps": 13.8, "partly_crystallised": false, "density_g_cm3": 3.56, "optical_permittivity_zz": 3.421, "gap_ev": {"r2scan": 3.708, "hse06": 4.666, "dielectric_dependent_pbe0": 5.766, "dielectric_dependent_pbe0_with_vibrations": 5.723}, "cations": {"Ca": {"anions_around": 5.758, "median_bond_angstrom": 2.371}, "Zr": {"anions_around": 5.214, "median_bond_angstrom": 2.058}}, "largest_force_left_ev_angstrom": 0.025, "structure_from_learned_potential": {"lattice_angstrom": [[11.856, 0.0, 0.0], [0.0, 11.856, 0.0], [0.0, 0.0, 11.856]], "sites_fractional": [["O", 0.8987, 0.3181, 0.9533], ["O", 0.1483, 0.7063, 0.9489], ["Ca", 0.2317, 0.7622, 0.0986], ["O", 0.126, 0.1775, 0.1951], ["O", 0.7102, 0.3794, 0.4881], ["Zr", 0.0096, 0.3717, 0.8363], ["O", 0.0151, 0.5362, 0.81], ["Zr", 0.4967, 0.7055, 0.7427], ["O", 0.373, 0.0448, 0.8081], ["Ca", 0.4081, 0.9765, 0.9836], ["O", 0.323, 0.7658, 0.4085], ["Ca", 0.3055, 0.3554, 0.0183], ["O", 0.1156, 0.8125, 0.2461], ["Zr", 0.0468, 0.1028, 0.716], ["O", 0.4082, 0.581, 0.8265], ["Zr", 0.8335, 0.0565, 0.4591], ["O", 0.0512, 0.4602, 0.4415], ["Zr", 0.2805, 0.1746, 0.8333], ["Ca", 0.2106, 0.5679, 0.8406], ["O", 0.4846, 0.8362, 0.8494], ["O", 0.7068, 0.9036, 0.7472], ["O", 0.8934, 0.162, 0.7834], ["Zr", 0.3565, 0.54, 0.2096], ["Ca", 0.6882, 0.5062, 0.6314], ["Ca", 0.7117, 0.3263, 0.8494], ["Ca", 0.8654, 0.28, 0.5987], ["O", 0.1087, 0.148, 0.8821], ["O", 0.8177, 0.8861, 0.5209], ["Zr", 0.7397, 0.7765, 0.6301], ["O", 0.311, 0.3651, 0.2171], ["Ca", 0.0479, 0.5657, 0.0464], ["Ca", 0.154, 0.0585, 0.0593], ["Zr", 0.8191, 0.3733, 0.1015], ["Ca", 0.0703, 0.6442, 0.3412], ["Ca", 0.3952, 0.3334, 0.3902], ["O", 0.5602, 0.9342, 0.0823], ["O", 0.8745, 0.699, 0.6875], ["O", 0.4925, 0.0714, 0.5434], ["O", 0.0351, 0.9394, 0.7425], ["Ca", 0.752, 0.7972, 0.3577], ["O", 0.9583, 0.438, 0.1771], ["O", 0.8995, 0.6861, 0.9945], ["Ca", 0.5042, 0.7236, 0.4501], ["Ca", 0.1284, 0.3617, 0.2602], ["O", 0.4011, 0.3249, 0.5781], ["O", 0.7779, 0.857, 0.1689], ["O", 0.5718, 0.4015, 0.7365], ["Ca", 0.0099, 0.5674, 0.6185], ["Ca", 0.0055, 0.8159, 0.8976], ["O", 0.7468, 0.123, 0.5925], ["Ca", 0.9201, 0.1285, 0.9849], ["O", 0.2835, 0.943, 0.1402], ["O", 0.7006, 0.0593, 0.3465], ["Ca", 0.2721, 0.6216, 0.5206], ["O", 0.7831, 0.212, 0.1323], ["O", 0.5467, 0.8106, 0.6139], ["O", 0.1376, 0.415, 0.9468], ["O", 0.3984, 0.7118, 0.174], ["Ca", 0.6992, 0.2503, 0.316], ["Ca", 0.3209, 0.1612, 0.2177], ["O", 0.4511, 0.5952, 0.6054], ["Zr", 0.5491, 0.7856, 0.173], ["O", 0.3414, 0.3329, 0.8243], ["O", 0.4341, 0.5225, 0.3616], ["Zr", 0.2542, 0.8891, 0.3244], ["O", 0.3639, 0.0232, 0.3453], ["Ca", 0.8863, 0.416, 0.3655], ["Ca", 0.0653, 0.1208, 0.3651], ["O", 0.6206, 0.7035, 0.041], ["Zr", 0.7562, 0.0628, 0.772], ["Zr", 0.4061, 0.4425, 0.7009], ["O", 0.0981, 0.6992, 0.5236], ["O", 0.6962, 0.6619, 0.5053], ["Ca", 0.6283, 0.5176, 0.3685], ["O", 0.9819, 0.0811, 0.555], ["Ca", 0.2961, 0.0921, 0.5184], ["Ca", 0.5137, 0.9746, 0.7096], ["O", 0.7343, 0.4278, 0.2426], ["Ca", 0.8311, 0.5901, 0.847], ["O", 0.4224, 0.4928, 0.0668], ["Ca", 0.1788, 0.3369, 0.5672], ["O", 0.6554, 0.6583, 0.7706], ["O", 0.5123, 0.1975, 0.317], ["O", 0.7691, 0.025, 0.9403], ["O", 0.5579, 0.874, 0.3335], ["Ca", 0.5774, 0.2384, 0.6108], ["O", 0.7257, 0.4656, 0.9882], ["O", 0.931, 0.9748, 0.3253], ["Ca", 0.6685, 0.8494, 0.934], ["O", 0.1886, 0.5738, 0.1961], ["O", 0.9078, 0.7074, 0.2746], ["O", 0.2355, 0.4972, 0.66], ["O", 0.6221, 0.1549, 0.7829], ["Zr", 0.5292, 0.0376, 0.3843], ["O", 0.2242, 0.2366, 0.4111], ["O", 0.0375, 0.3047, 0.684], ["Ca", 0.0285, 0.8713, 0.5569], ["O", 0.9975, 0.9462, 0.054], ["O", 0.8817, 0.2191, 0.4016], ["Ca", 0.7127, 0.0305, 0.1372], ["O", 0.1653, 0.9674, 0.4413], ["O", 0.3181, 0.1595, 0.0082], ["O", 0.6351, 0.6738, 0.2709], ["Ca", 0.5541, 0.5502, 0.9572], ["O", 0.2066, 0.1527, 0.6727], ["Zr", 0.9493, 0.8641, 0.1991], ["Ca", 0.7785, 0.6471, 0.1356], ["O", 0.8294, 0.4185, 0.7336]]}, "structure_after_r2scan": {"lattice_angstrom": [[12.326, 0.018, -0.129], [0.018, 11.656, 0.028], [-0.129, 0.028, 11.609]], "sites_fractional": [["O", 0.9066, 0.3169, 0.9492], ["O", 0.1465, 0.7041, 0.9449], ["Ca", 0.2293, 0.7611, 0.0978], ["O", 0.1286, 0.1777, 0.1985], ["O", 0.6221, 0.3655, 0.4718], ["Zr", 0.0406, 0.3491, 0.863], ["O", 0.0215, 0.5152, 0.8251], ["Zr", 0.4928, 0.71, 0.7463], ["O", 0.3782, 0.0563, 0.8023], ["Ca", 0.4099, 0.9786, 0.985], ["O", 0.303, 0.7427, 0.3935], ["Ca", 0.3199, 0.3477, 0.0301], ["O", 0.1148, 0.8177, 0.2436], ["Zr", 0.0475, 0.1032, 0.7136], ["O", 0.4041, 0.5941, 0.8286], ["Zr", 0.8326, 0.0643, 0.4528], ["O", 0.0619, 0.458, 0.4415], ["Zr", 0.2787, 0.1791, 0.8303], ["Ca", 0.22, 0.5565, 0.8577], ["O", 0.4936, 0.8429, 0.8543], ["O", 0.686, 0.9007, 0.7216], ["O", 0.8939, 0.1492, 0.7784], ["Zr", 0.3595, 0.5443, 0.2098], ["Ca", 0.6491, 0.5053, 0.625], ["Ca", 0.7111, 0.3242, 0.8448], ["Ca", 0.8741, 0.2793, 0.6096], ["O", 0.1082, 0.1654, 0.8816], ["O", 0.8241, 0.8888, 0.5248], ["Zr", 0.7594, 0.7675, 0.6354], ["O", 0.3207, 0.3681, 0.228], ["Ca", 0.0478, 0.5659, 0.0485], ["Ca", 0.1519, 0.0601, 0.0591], ["Zr", 0.825, 0.3694, 0.0988], ["Ca", 0.0901, 0.6484, 0.3504], ["Ca", 0.4284, 0.344, 0.3985], ["O", 0.5611, 0.9338, 0.0836], ["O", 0.8914, 0.7056, 0.7045], ["O", 0.5003, 0.0759, 0.5383], ["O", 0.0439, 0.9386, 0.7403], ["Ca", 0.7493, 0.8067, 0.3558], ["O", 0.9645, 0.4307, 0.1734], ["O", 0.9022, 0.6774, 0.9899], ["Ca", 0.4844, 0.7146, 0.4467], ["Ca", 0.1407, 0.3664, 0.2536], ["O", 0.3908, 0.3196, 0.5874], ["O", 0.7878, 0.8596, 0.1644], ["O", 0.5559, 0.4048, 0.7625], ["Ca", 0.0343, 0.5557, 0.6293], ["Ca", 0.0017, 0.8066, 0.8876], ["O", 0.7491, 0.1287, 0.5881], ["Ca", 0.9113, 0.1158, 0.9815], ["O", 0.2799, 0.9444, 0.1431], ["O", 0.6995, 0.0542, 0.3429], ["Ca", 0.27, 0.6915, 0.5764], ["O", 0.7823, 0.2078, 0.1195], ["O", 0.4309, 0.8083, 0.6186], ["O", 0.1523, 0.4093, 0.9782], ["O", 0.4005, 0.7159, 0.1627], ["Ca", 0.6883, 0.2557, 0.3176], ["Ca", 0.3165, 0.1615, 0.2344], ["O", 0.4688, 0.5805, 0.6076], ["Zr", 0.5494, 0.7798, 0.1658], ["O", 0.3245, 0.3436, 0.8293], ["O", 0.4557, 0.5338, 0.3496], ["Zr", 0.2521, 0.8882, 0.3231], ["O", 0.3664, 0.0133, 0.3539], ["Ca", 0.9056, 0.4236, 0.3543], ["Ca", 0.0722, 0.122, 0.3718], ["O", 0.621, 0.6978, 0.0336], ["Zr", 0.7533, 0.0565, 0.7586], ["Zr", 0.4013, 0.4467, 0.7016], ["O", 0.0963, 0.7065, 0.5375], ["O", 0.6921, 0.6701, 0.5087], ["Ca", 0.637, 0.5238, 0.3576], ["O", 0.9802, 0.0898, 0.5515], ["Ca", 0.3045, 0.0929, 0.5246], ["Ca", 0.5025, 0.9721, 0.7042], ["O", 0.7496, 0.4279, 0.2446], ["Ca", 0.8404, 0.5692, 0.8406], ["O", 0.4274, 0.4927, 0.0675], ["Ca", 0.1843, 0.3412, 0.5636], ["O", 0.6569, 0.6683, 0.7583], ["O", 0.5083, 0.1879, 0.2982], ["O", 0.7703, 0.0096, 0.9289], ["O", 0.5547, 0.8649, 0.3362], ["Ca", 0.5727, 0.2389, 0.6145], ["O", 0.7313, 0.4621, 0.9858], ["O", 0.9344, 0.9791, 0.3294], ["Ca", 0.6683, 0.8431, 0.9245], ["O", 0.1947, 0.5757, 0.1946], ["O", 0.9183, 0.7063, 0.2777], ["O", 0.237, 0.5146, 0.6629], ["O", 0.6299, 0.1536, 0.7839], ["Zr", 0.5286, 0.034, 0.3771], ["O", 0.2303, 0.2317, 0.412], ["O", 0.0417, 0.3125, 0.6902], ["Ca", 0.0225, 0.8777, 0.5484], ["O", 0.9985, 0.9461, 0.0506], ["O", 0.8658, 0.2345, 0.4048], ["Ca", 0.7107, 0.0287, 0.1313], ["O", 0.1699, 0.9663, 0.4453], ["O", 0.3129, 0.1544, 0.006], ["O", 0.6496, 0.679, 0.2611], ["Ca", 0.557, 0.5377, 0.9532], ["O", 0.2014, 0.1513, 0.6708], ["Zr", 0.9519, 0.8645, 0.2006], ["Ca", 0.7837, 0.652, 0.1299], ["O", 0.7946, 0.4197, 0.7062]]}, "run_times": ["r²SCAN and HSE06 on the channel's crystal in our DFT code (8 atoms): 8 s on 16 vCPUs (Intel Xeon).", "melt, quench and vibrations of the glass with PET-MAD, 6 runs (108 atoms): 2,008 to 2,227 s each on 4 vCPUs (AMD EPYC).", "r²SCAN relaxation of the glass in our DFT code, 6 runs (108 atoms): 171 to 905 s each on 16 vCPUs (Intel Xeon).", "levels of the glass in our DFT code, once with HSE06 and twice with dielectric-dependent PBE0, 6 runs (108 atoms): 386 to 726 s each on 16 vCPUs (Intel Xeon).", "melt and quench of the insulator on the channel with PET-MAD, 10 runs (279 atoms): 789 to 1,570 s each on 16 vCPUs (AMD EPYC, Intel Xeon).", "r²SCAN relaxation of the stack in our DFT code, 10 runs (375 atoms): 189 to 492 s each on 16 vCPUs (Intel Xeon)."]}